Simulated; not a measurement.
{"formula": "Zr2CoPt", "space_group": "Amm2", "property": "Bader charges", "method": {"name": "r²SCAN, with Bader's analysis of the density", "program": "our DFT code", "known_error": "In our tests on over 100 crystals, our DFT code's and VASP's mean charges of an element differed by 0.01 e in the median, and by about 0.3 e at most, in perchlorates, where our DFT code's match a calculation with all the electrons."}, "notes": ["Sites are numbered by element in the order of the structure's list, and are given only where an element's atoms differ by 0.05 e or more.", "A Bader charge is not an oxidation state: in a salt it's usually smaller, and in an alloy it also counts how the atoms share the space.", "Our own script averages the atoms' charges, and gives any maximum of the density on a bond between two like atoms of a non-metal or metalloid to those atoms.", "Electrons between the atoms, as in an electride, count as an atom's unless the density has a maximum there.", "The values leave out spin–orbit coupling.", "The remaining notes are on the crystal's structure and ground state.", "r²SCAN puts the magnetic metals Cr, Fe and Co too low in energy beside many of their compounds, so one that has been made can seem unstable, most of all where that element is among its competing phases.", "r²SCAN can give a metal moments that are too large, or that the real one lacks, and can choose the wrong order."], "values": {"mean_charges_e": {"Zr": 1.57, "Co": -1.19, "Pt": -1.95}, "charges_of_unlike_sites_e": {"Zr1": 1.61, "Zr2": 1.53}, "mean_basin_volumes_Å3": {"Zr": 14.2, "Co": 18.8, "Pt": 24.4}}, "structure": {"cell": {"a": 4.236, "b": 3.349, "c": 10.084}, "sites": [["Zr", "2a", 0, 0, 0], ["Zr", "2b", 0.5, 0, 0.2855], ["Co", "2a", 0, 0, 0.7383], ["Pt", "2b", 0.5, 0, 0.5615]], "relaxed_in": "r²SCAN", "starting_structure": "a calculated one from the Alexandria database"}, "ground_state": {"method": "r²SCAN", "program": "our DFT code", "energy_above_hull_meV_per_atom": 72, "magnetic_order": "antiferromagnetic"}, "run_times": {"this_property": ["Our DFT code, r²SCAN single point with Bader charges, 2 runs (16 atoms, 768 k-points, spin-polarised): 4.5 to 6.4 min each on 16 vCPUs."]}}